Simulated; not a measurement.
{"formula": "C20H20N4", "space_group": "P-1", "property": "effective masses", "method": {"name": "r²SCAN+rVV10 without spin–orbit coupling or phonons, as the bare bands' conductivity masses, averaged over each edge's carriers at 300 K", "program": "The DFT code and BoltzTraP2 26.3.1"}, "notes": ["A carrier's mass is the harmonic mean over directions.", "The distance to the next band is the least at one k-point, among the states within 0.1 eV of the edge.", "A density-of-states mass gives the effective density of states at 300 K, and can lie under the conductivity mass where a band isn't parabolic.", "Coordinates of k are in the reciprocal axes of the conventional cell.", "The remaining notes are on the crystal's structure and ground state.", "In a crystal of molecules, the gap in r²SCAN+rVV10 was typically 35 to 45% narrower than by G₀W₀ in our tests."], "values": {"electron_mass_mₑ": 3.8, "electron_masses_by_direction_mₑ": {"at 11° from a": 1.7, "at 24° from the normal to the ac plane": 7.0, "at 21° from the normal to the ab plane": 16}, "electron_density_of_states_mass_mₑ": 5.2, "effective_density_of_conduction_states_at_300_K_per_cm3": 3e+20, "conduction_bottom_at": "zone-boundary point k = (0.5, 0.5, 0.5)", "distance_to_the_next_conduction_band_eV": 0.07, "hole_mass_mₑ": 17, "hole_masses_by_direction_mₑ": {"at 23° from [01−1]": 13, "at 11° from [011]": 14, "at 19° from the normal to the bc plane": 31}, "hole_density_of_states_mass_mₑ": 12, "effective_density_of_valence_states_at_300_K_per_cm3": 1.1e+21, "valence_top_at": "zone-boundary point k = (0.5, 0.5, 0.5)", "distance_to_the_next_valence_band_eV": 0.0}, "structure": {"cell": {"a": 6.458, "b": 8.005, "c": 8.555, "alpha": 82.53, "beta": 69.73, "gamma": 72.8}, "sites": [["C", "2i", 0.0019, 0.172, 0.0153], ["C", "2i", 0.1972, 0.0155, 0.0265], ["C", "2i", 0.2749, 0.8343, 0.3738], ["C", "2i", 0.2917, 0.7102, 0.1092], ["C", "2i", 0.3013, 0.3987, 0.6412], ["C", "2i", 0.3162, 0.2837, 0.3874], ["C", "2i", 0.3705, 0.8366, 0.4955], ["C", "2i", 0.3895, 0.7186, 0.2431], ["C", "2i", 0.3988, 0.3972, 0.762], ["C", "2i", 0.4167, 0.2804, 0.5119], ["H", "2i", 0.0678, 0.2855, 0.9656], ["H", "2i", 0.1204, 0.7975, 0.8577], ["H", "2i", 0.1109, 0.9243, 0.3776], ["H", "2i", 0.138, 0.4906, 0.6459], ["H", "2i", 0.2214, 0.5963, 0.1385], ["H", "2i", 0.2794, 0.0449, 0.1075], ["H", "2i", 0.2823, 0.9279, 0.5961], ["H", "2i", 0.3261, 0.9899, 0.9009], ["H", "2i", 0.3089, 0.4876, 0.8632], ["H", "2i", 0.4347, 0.6832, -0.0098], ["N", "2i", 0.1104, 0.8628, 0.0936], ["N", "2i", 0.2313, 0.2906, 0.2867]], "relaxed_in": "r²SCAN+rVV10", "starting_structure": "a measured one from the Crystallography Open Database"}, "ground_state": {"method": "r²SCAN+rVV10", "program": "dft", "energy_above_hull_meV_per_atom": 202, "magnetic_order": "none"}, "notes_on_the_results": {"on_the_method": {"known_error": "We have no test on crystals of molecules or on bands as narrow as its electrons' and holes', whose masses depend strongly on the functional, and whose real carriers often hop as small polarons."}}, "run_times": {"this_property": ["r²SCAN+rVV10 single point with band energies, 4 runs (44 atoms, 32 k-points): from 10 s (bands at 85 k-points) to 29 s (bands at 320 k-points) on 16 vCPUs (AMD EPYC), summing to 76 s.", "BoltzTraP2, band interpolation and Boltzmann transport (44 atoms, 4 bands, 342 irreducible k-points): 3 s on 4 vCPUs (Intel Xeon).", "Together these used 20 vCPU-minutes."]}}